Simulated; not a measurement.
{"formula": "C11H13NO", "space_group": "P2_1", "property": "band gap", "method": {"name": "HSE06, without phonons or spin–orbit coupling, but for the values that name the coupling", "program": "dft", "known_error": "In our tests on crystals of molecules or rare-gas atoms, HSE06's gap was 2 to 4.6 eV narrower than our G₀W₀'s and 3.8 narrower than one measured band gap, though 0.3 above one edge of absorption."}, "notes": ["HSE06's band edges were sought on its k-mesh, at points where the ground state's bands lie at or near their edges, and where its own levels pointed to a narrower gap. So a place that symmetry doesn't fix is usually taken from those bands, and is only rough.", "Coordinates of k are in the reciprocal axes of the conventional cell."], "values": {"band_gap_eV": 4.19, "gap_type": "indirect", "valence_top_at": "zone-boundary point k = (0, 0, 0.5)", "conduction_bottom_at": "near k = (0.48, 0.36, −0.52)", "least_direct_gap_eV": 4.31, "least_direct_gap_at": "near k = (0.04, 0.23, 0.06)", "band_gap_with_spin_orbit_eV": 4.19}, "structure": {"cell": {"a": 7.729, "b": 6.035, "c": 9.52, "beta": 93.42}, "sites": [["C", "2a", 0.0679, 0, 0.2102], ["C", "2a", 0.1203, 0.8694, 0.1014], ["C", "2a", 0.1338, 0.9507, 0.3456], ["C", "2a", 0.1856, 0.0144, 0.7266], ["C", "2a", 0.1954, 0.9393, 0.5791], ["C", "2a", 0.2373, 0.6926, 0.1267], ["C", "2a", 0.2471, 0.7697, 0.3741], ["C", "2a", 0.2838, 0.7639, 0.5236], ["C", "2a", 0.301, 0.6391, 0.2623], ["C", "2a", 0.3941, 0.399, 0.0262], ["C", "2a", 0.3985, 0.6022, 0.6021], ["H", "2a", 0.0232, 0.6339, 0.8105], ["H", "2a", 0.0128, 0.1658, 0.4851], ["H", "2a", 0.0512, 0.0399, 0.7529], ["H", "2a", 0.0708, 0.9013, -0.0055], ["H", "2a", 0.2448, 0.893, 0.7991], ["H", "2a", 0.2522, 0.1729, 0.7444], ["H", "2a", 0.3354, 0.2668, 0.0862], ["H", "2a", 0.3692, 0.4321, 0.5685], ["H", "2a", 0.3889, 0.5014, 0.2828], ["H", "2a", 0.3841, 0.6113, 0.7154], ["H", "2a", 0.4174, 0.3403, 0.9209], ["H", "2a", 0.4645, 0.1295, 0.4158], ["H", "2a", 0.5179, 0.4477, 0.0787], ["O", "2a", 0.2809, 0.5833, 0.0079], ["N", "2a", 0.1073, 0.0532, 0.4715]], "relaxed_in": "r²SCAN+rVV10", "starting_structure": "a measured one from the Crystallography Open Database"}, "ground_state": {"method": "r²SCAN+rVV10", "program": "dft", "energy_above_hull_meV_per_atom": 147, "band_gap_eV": 3.44, "magnetic_order": "none"}, "notes_on_the_results": {"notes": ["Spin–orbit coupling doesn't change the gap in r²SCAN on this structure, and so is taken not to change HSE06's.", "The remaining notes are on the crystal's structure and ground state.", "Its volume ends 5% smaller than in the measured structure from which it began. The calculation leaves out thermal and zero-point expansion."]}, "run_times": {"this_property": ["HSE06 single point with band energies (52 atoms, 18 k-points, bands at 9 k-points): 40 s on 16 vCPUs (AMD EPYC).", "r²SCAN single point, 2 runs (52 atoms): 10 s (24 k-points) and 10 s (90 k-points) on 16 vCPUs.", "r²SCAN single point with band energies, 3 runs (52 atoms, 24 k-points): from 17 s (bands at 30 k-points) to 35 s (bands at 74 k-points) on 16 vCPUs (Intel Xeon), summing to 79 s.", "r²SCAN+SOC single point with band energies (52 atoms, 24 k-points, with a search for the band edges over many further k-points): 1.7 min on 16 vCPUs (Intel Xeon).", "Together these used 64 vCPU-minutes.", "Of these, the runs added for a study of the band edges with spin–orbit coupling (methods run: r²SCAN, r²SCAN+SOC) used 54 vCPU-minutes.", "A calculation may also rest on runs that weren't added for it."]}}